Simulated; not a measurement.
{"material": "amorphous Si₅₁Al₄₉ oxide", "family": "silicate glasses and oxynitrides", "design": {"base": "Si", "second": "Al", "second_percent": 49, "third": null, "third_percent": 0, "fourth": null, "fourth_percent": 0, "nitrogen": 0}, "nominal_atomic_percent": {"Al": 17.79, "O": 63.7, "Si": 18.51}, "method": "One cell of this glass, which learned potentials quenched from the melt and DFT then relaxed. One cell's values scatter about the glass's. Springs kept the hot anions from pairing. So fast a quench leaves more disorder than a real glass has, and the composition may really crystallise or unmix. VASP then calculated the cells in r²SCAN+rVV10 at one k-point, without spin. A cell counts as relaxed if no force is over 0.15 eV/Å. A learned potential proposes how the ions follow a strain or a field, and directions in which it slides are pinned. That can leave one cell's modulus a fifth too high. The moduli are Voigt's averages, an upper bound. Neighbours are counted within 1.32 times the cation's usual distance to its three nearest anions, and their means are over the cations. The mean bond length averages each kind of bond's median. The formation energy is from the elements' crystals and molecules, whose runs had their own cutoff and k-meshes, with no correction. The electrons' responses are plain r²SCAN's. The spectrum is of independent electrons on a finer mesh, with the empty bands raised by HSE06's shift. Tauc's line is fitted where α is 30,000 to 200,000 per cm, and no gap is given where it ends well below the cells' lowest transitions. The index is at 633 nm, from ε∞ in a finite field, with that spectrum's dispersion.", "check_against_measurements": {"summary": "Against measurements on dense films and bulk glasses of oxides and oxynitrides, this method's mean error, and its root-mean-square error in a change, were: density 1% low and 5% (45 cases); Young's modulus 18% low and 21% (29 cases); index 1% high and 3% (34 cases); dielectric constant κ 3% low and 37% (76 cases); Tauc gap 13% low and 23% (31 cases, and 1 with no value). Over amorphous materials of all sorts, they were 1% high and 2% for 50 bond lengths, and 1% high and 13% for 53 coordination numbers. No formation energy or thermal conductivity was compared.", "properties": {"density": {"bar": "met", "least_change_taken_as_resolved": "12%"}, "Young's modulus": {"bar": "missed, with an error in a change of 21% (23% among films), against a bar of 11% and 64% for predicting no change", "least_change_taken_as_resolved": "26%"}, "refractive index": {"bar": "missed, with an error in a change of 4.1% among films, against a bar of 3.5% and 19% for predicting no change", "least_change_taken_as_resolved": "7%"}, "dielectric constant κ": {"bar": "missed, with an error in a change of 37% (45% among films), against a bar of 15% and 90% for predicting no change", "least_change_taken_as_resolved": "57%"}, "Tauc gap": {"bar": "missed, with an error in a change of 23%, against a bar of 9% and 39% for predicting no change", "least_change_taken_as_resolved": "26%"}, "mean bond length": {"bar": "missed, with an error in a change of 2.7% among films, against a bar of 2% and 22% for predicting no change", "least_change_taken_as_resolved": "4%"}, "mean coordination number": {"bar": "missed, with an error in a change of 13% (15% among films), against a bar of 10% and 69% for predicting no change", "least_change_taken_as_resolved": "17%"}}}, "atoms_in_the_cell": {"Al": 18, "O": 63, "Si": 18}, "density_g_per_cm3": 2.605, "youngs_modulus_gpa": 97.138, "mean_coordination": 4.222, "mean_bond_length_angstrom": 1.72, "formation_energy_ev_per_atom": -3.037, "bulk_modulus_gpa": 68.466, "shear_modulus_gpa": 38.439, "failures": [], "structure_from_the_learned_potential": {"cubic_cell_side_angstrom": 10.866, "positions_angstrom": {"Al": [[0.081, 7.362, 10.7], [4.421, 4.924, 8.267], [3.971, 2.574, 2.912], [10.059, 2.214, 7.898], [4.985, 10.414, 9.779], [1.405, 10.127, 6.386], [9.735, 5.141, 9.695], [4.717, 6.164, 5.705], [1.359, 1.934, 0.999], [2.335, 7.38, 4.897], [8.077, 7.99, 9.444], [2.52, 0.621, 9.237], [6.457, 0.282, 5.939], [9.11, 7.074, 2.721], [10.469, 10.541, 9.921], [5.78, 1.943, 8.724], [2.216, 0.133, 3.417], [0.728, 8.376, 2.329]], "O": [[6.694, 0.374, 8.974], [2.59, 8.915, 5.889], [1.885, 3.207, 4.889], [4.282, 7.683, 4.804], [1.782, 10.712, 7.92], [7.105, 8.395, 10.793], [5.453, 0.036, 0.48], [8.712, 7.739, 5.89], [3.213, 2.138, 6.794], [5.147, 2.381, 1.732], [4.274, 6.598, 7.405], [9.471, 0.912, 8.887], [2.947, 5.687, 5.147], [2.565, 1.519, 2.364], [1.1, 0.948, 10.304], [5.137, 7.409, 1.277], [3.191, 5.677, 0.533], [7.931, 10.763, 6.801], [3.1, 10.085, 10.275], [10.318, 7.393, 1.466], [6.841, 9.404, 2.426], [5.136, 10.002, 6.036], [3.402, 4.216, 2.98], [10.749, 1.694, 1.877], [9.308, 5.752, 3.811], [8.886, 9.533, 9.078], [2.777, 7.722, 9.198], [4.685, 4.292, 6.531], [8.196, 4.477, 10.235], [7.439, 1.069, 1.786], [0.544, 8.983, 9.677], [10.736, 9.456, 6.045], [0.944, 5.131, 3.585], [0.367, 6.926, 5.419], [6.59, 2.362, 10.518], [0.634, 5.608, 10.329], [4.585, 2.356, 4.549], [6.824, 0.433, 4.285], [10.416, 4.467, 5.786], [5.81, 4.857, 0.549], [1.657, 8.089, 0.695], [1.912, 7.798, 3.348], [4.965, 6.379, 9.65], [9.139, 10.763, 3.174], [1.789, 3.439, 0.321], [9.984, 8.34, 3.67], [8.714, 2.754, 6.891], [5.028, 8.991, 8.784], [9.898, 10.333, 0.675], [5.788, 1.839, 6.863], [3.656, 10.139, 3.799], [6.434, 6.345, 5.691], [8.374, 5.473, 7.185], [2.899, 4.578, 9.043], [0.81, 10.212, 2.582], [9.474, 6.897, 9.735], [4.238, 1.146, 9.16], [10.173, 4.024, 8.386], [7.55, 6.962, 2.102], [7.193, 7.516, 8.033], [1.689, 0.61, 5.138], [0.616, 2.056, 7.01], [5.785, 3.854, 8.904]], "Si": [[2.121, 8.814, 10.192], [7.519, 10.803, 2.958], [2.351, 4.544, 4.101], [6.106, 1.397, 0.968], [10.112, 8.223, 5.284], [8.148, 10.789, 8.363], [4.326, 7.592, 8.704], [10.265, 0.183, 2.064], [1.81, 2.048, 5.982], [4.748, 6.095, 0.429], [10.642, 5.535, 4.61], [7.603, 6.825, 6.65], [6.66, 8.106, 1.441], [4.588, 2.696, 6.093], [2.15, 4.807, 10.465], [6.676, 4.015, 10.347], [4.087, 9.286, 5.088], [9.305, 4.238, 6.917]]}}, "structure_relaxed_by_dft": {"cubic_cell_side_angstrom": 10.841, "positions_angstrom": {"Al": [[0.075, 7.348, 10.668], [4.412, 4.922, 8.242], [3.962, 2.57, 2.893], [10.034, 2.202, 7.878], [4.971, 10.401, 9.755], [1.418, 10.103, 6.378], [9.718, 5.134, 9.671], [4.712, 6.132, 5.682], [1.351, 1.931, 1.006], [2.327, 7.355, 4.893], [8.045, 7.964, 9.43], [2.513, 0.632, 9.232], [6.445, 0.292, 5.937], [9.083, 7.048, 2.712], [10.439, 10.515, 9.909], [5.766, 1.95, 8.706], [2.226, 0.12, 3.403], [0.721, 8.345, 2.324]], "O": [[6.672, 0.378, 8.951], [2.597, 8.889, 5.874], [1.873, 3.188, 4.848], [4.289, 7.653, 4.787], [1.803, 10.689, 7.908], [7.083, 8.361, 10.785], [5.456, 0.023, 0.482], [8.688, 7.738, 5.877], [3.207, 2.145, 6.77], [5.138, 2.375, 1.713], [4.269, 6.585, 7.378], [9.453, 0.903, 8.873], [2.937, 5.663, 5.132], [2.563, 1.51, 2.352], [1.088, 0.939, 10.296], [5.101, 7.406, 1.288], [3.167, 5.674, 0.527], [7.92, 10.73, 6.787], [3.097, 10.069, 10.259], [10.287, 7.358, 1.458], [6.817, 9.394, 2.438], [5.131, 9.981, 6.029], [3.395, 4.21, 2.949], [10.722, 1.692, 1.894], [9.274, 5.736, 3.814], [8.852, 9.505, 9.076], [2.765, 7.712, 9.16], [4.685, 4.288, 6.507], [8.18, 4.477, 10.207], [7.441, 1.072, 1.784], [0.533, 8.966, 9.646], [10.723, 9.44, 6.036], [0.932, 5.116, 3.558], [0.373, 6.906, 5.411], [6.579, 2.36, 10.487], [0.634, 5.604, 10.282], [4.572, 2.348, 4.526], [6.806, 0.46, 4.284], [10.406, 4.454, 5.783], [5.79, 4.855, 0.553], [1.644, 8.079, 0.692], [1.908, 7.776, 3.344], [4.947, 6.372, 9.629], [9.123, 10.729, 3.193], [1.776, 3.429, 0.318], [9.974, 8.311, 3.655], [8.68, 2.748, 6.884], [5.023, 8.984, 8.763], [9.873, 10.3, 0.688], [5.78, 1.837, 6.847], [3.671, 10.109, 3.776], [6.43, 6.317, 5.671], [8.379, 5.481, 7.185], [2.89, 4.561, 9.01], [0.815, 10.182, 2.582], [9.444, 6.885, 9.71], [4.223, 1.161, 9.15], [10.154, 3.998, 8.378], [7.506, 6.945, 2.131], [7.157, 7.502, 8.017], [1.712, 0.592, 5.119], [0.601, 2.032, 6.97], [5.769, 3.856, 8.881]], "Si": [[2.113, 8.8, 10.162], [7.507, 10.788, 2.966], [2.343, 4.532, 4.072], [6.105, 1.39, 0.962], [10.096, 8.208, 5.275], [8.127, 10.76, 8.351], [4.319, 7.584, 8.674], [10.245, 0.176, 2.078], [1.806, 2.039, 5.954], [4.724, 6.09, 0.434], [10.616, 5.514, 4.601], [7.587, 6.815, 6.635], [6.627, 8.093, 1.459], [4.585, 2.696, 6.067], [2.138, 4.795, 10.431], [6.66, 4.015, 10.326], [4.096, 9.256, 5.069], [9.285, 4.229, 6.905]]}}, "run_times": ["melt and quench on the learned potential PET-MAD-S 1.6 (with VASP's single points, to correct its pressure), 3 runs (102 atoms): 4,038 to 9,279 s each on 4 vCPUs (AMD EPYC, Intel Xeon).", "r²SCAN+rVV10 relaxation in VASP, 6 runs (99 to 102 atoms): 262 to 566 s each on 16 vCPUs (AMD EPYC).", "r²SCAN response to a field in VASP, 4 runs (99 to 102 atoms): 752 to 1,686 s each on 16 vCPUs (AMD EPYC, Intel Xeon).", "r²SCAN+rVV10 force constants in VASP, 4 runs (99 to 102 atoms): 439 to 627 s each on 16 vCPUs (AMD EPYC, Intel Xeon).", "r²SCAN+rVV10 elastic constants in VASP, with no result: 1,181 s on 16 vCPUs (AMD EPYC).", "HSE06 levels in VASP, 4 runs (99 to 102 atoms): 114 to 132 s each on 16 vCPUs (AMD EPYC, Intel Xeon).", "r²SCAN optical spectrum in VASP, 4 runs (99 to 102 atoms): 387 to 693 s each on 16 vCPUs (AMD EPYC, Intel Xeon).", "melt and quench on the learned potential PET-MAD-S 1.6, 3 runs (99 to 102 atoms): 3,425 to 7,322 s each on 4 vCPUs (AMD EPYC, Intel Xeon).", "r²SCAN+rVV10 elastic constants in VASP, 5 runs (99 to 102 atoms): 622 to 1,305 s each on 16 vCPUs (AMD EPYC, Intel Xeon).", "r²SCAN response to a field in VASP (again, by damped steps, as the Born charges had missed their sum rule) (102 atoms): 2,547 s on 16 vCPUs (AMD EPYC)."]}